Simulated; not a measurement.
{"layers_of": "EtCp", "formula": "C7H9", "series": "Only the coverage changes.", "abbreviations": {"EtCp": "ethylcyclopentadienyl, C7H9"}, "face": "Ni(111)", "about": "Part of a network of reactions for the thermal atomic layer deposition of Ni on itself. The slab was cut from the crystal at rev-vdW-DF2's lattice (a = 3.497 Å), and is 6.1 Å thick, with its lowest 50% of atoms held. It's a magnet in rev-vdW-DF2, with up to 0.7 μB on an atom, and the learned potentials that proposed its structures take no spin. In rev-vdW-DF2's tests of this slab with Cl, CO and an adatom, a finer k-mesh than the energies' moved an energy of adsorption by up to 0.01 eV (0.8%), a wider cell (where the site was the same) by 0.007 eV (0.4%), and more held layers by 0.01 eV (0.6%), where the percentages are of those energies' mean size. r²SCAN+rVV10 makes the clean slab a stronger magnet than rev-vdW-DF2 does (0.81 μB an atom against 0.65), and can stand apart on it: counted from CH₄ and H₂, it puts a C atom 0.48 eV higher, against at most 0.13 on the pure metals without spin.", "method": "Plane-wave PAW DFT in our DFT code. rev-vdW-DF2 made the structures and vibrations, from starts that learned potentials proposed, and r²SCAN+rVV10, optB88-vdW and RPBE are single points on those structures. optB88-vdW is close kin to rev-vdW-DF2, so their agreement shows little. RPBE has no dispersion, so it binds large fragments too weakly, to the slab and to each other. A star marks what is adsorbed. Energies are electronic, with no zero-point energy unless they say so. PET-MAD ran with D3 dispersion. The slab is Ni100, with its lowest 50 atoms held, in a cell of 1.32 nm² by 25 Å, with a dipole correction. Its k-mesh is 2×2 shifted for structures and 2×2 shifted for energies, which are extrapolated from a Gaussian smearing of 0.2 eV. Each energy had a search for lower electronic states. rev-vdW-DF2's also tested for a magnet, and the other methods have spin only where it found one. Each layer is the lowest that was found with every copy whole and touching the slab, and with no atom of the slab over about 1.8 Å from its site. It has to repeat with the cell, so an order that doesn't fit is missed. Copies may not come within bonding distance, of about 1.25 single bonds, except by metal, Si or B atoms, or as bare P. Nothing here tests a layer against breaking up, or against a compound of the film. The cell holds only a few copies, and some counts can't pack evenly in it. So where the binding jumps, and by how much, depends on the cell as well as on the ligand. ", "known_errors": ["Against 9 binding energies of H, O and small molecules on Ru, Rh and Ir, derived from measurements, the mean absolute error was 0.33 eV (29% of the mean size) in rev-vdW-DF2, 0.49 (43%) in r²SCAN+rVV10, 0.33 (29%) in optB88-vdW and 0.29 (25%) in RPBE. In rev-vdW-DF2, all of them were too strong. RPBE's error is mostly that of NH₃ and two alkanes, which it binds too weakly or not at all. In rev-vdW-DF2, 7 differences between them of over 0.2 eV (0.61 on average) were 25% off, and 100% had the right sign. So rev-vdW-DF2 missed our pass mark (0.2 eV and 25%, with differences under 50% off and 85% right in sign). Trends between faces are barely tested. No measured case had a halogen, a precursor or a large ligand, or was on Mo or a compound.", "Against the 7 densest layers seen in vacuum on Ru and Rh, the mean absolute error was 0.10 of a layer (17% of the mean size) in rev-vdW-DF2, 0.14 (23%) in r²SCAN+rVV10, 0.10 (17%) in optB88-vdW and 0.08 (14%) in RPBE. Ours end where one more molecule binds by under 30 kT, partly at assumed temperatures, and Cl's and Br's were 56% and 31% too dense in rev-vdW-DF2, though slow sticking may limit the measured ones. Against 2 measured falls of binding with coverage on Ru, the mean absolute error was 0.18 eV (41% of the mean size) in rev-vdW-DF2, 0.15 (34%) in r²SCAN+rVV10, 0.18 (40%) in optB88-vdW and 0.07 (16%) in RPBE. So rev-vdW-DF2 met our pass mark (20% in the layers, and 0.2 eV and 50% in the falls). No measured case was of a large ligand, or on Mo or a compound.", "For 42 random fragments and faces, a search twice as long from another seed differed by 0.010 eV a copy on average over 216 counts (4% of their mean change with coverage), and 0.24 at worst, where no atom of the slab had moved by over 0.8 Å. Where one had, it was 0.037 eV a copy on average over 69 counts (11% of their mean change with coverage), and 0.23 at worst.", "In 54 random cases with no spin in the narrower cells, VASP's r²SCAN+rVV10 gave the changes in a copy's mean energy with coverage within 0.011 eV of this program's on average (2.4% of their mean size), and 0.05 eV at worst."], "search": "At each count the learned potential PET-MAD began 64 to 96 relaxations, of ordered and random arrangements and of changes to the lowest. Another learned potential also ranked the lowest, with short anneals. DFT relaxed up to 5 of each count, and a lower one may exist.", "reaction": "7 CH4(g) → (EtCp)* + 9.5 H2(g)", "how_to_read": "A further copy's energy is the mean for those added since the row before. Structures have z from the clean slab's highest atom, and leave out H. Distances between copies leave out H.", "clean_face_in_rev-vdW-DF2": {"sides_Å": [[12.36, 0.0], [-6.18, 10.71]], "repeats_of_its_smallest_cell": 25, "work_function_eV": 5.34, "highest_atoms_Å": "Ni 1.24 0.71 -2.00; Ni 0.00 2.85 -2.00; Ni -1.23 5.00 -2.00; Ni -2.47 7.14 -2.00; Ni -3.71 9.28 -2.00; Ni 3.71 0.71 -2.00; Ni 2.47 2.85 -2.00; Ni 1.24 5.00 -2.00; Ni 0.00 7.14 -2.00; Ni -1.24 9.28 -2.00; Ni 6.18 0.71 -2.00; Ni 4.95 2.85 -2.00; Ni 3.71 5.00 -2.00; Ni 2.47 7.14 -2.00; Ni 1.24 9.28 -2.00; Ni 8.66 0.71 -2.00; Ni 7.42 2.85 -2.00; Ni 6.18 5.00 -2.00; Ni 4.95 7.14 -2.00; Ni 3.71 9.28 -2.00; Ni 11.13 0.71 -2.00; Ni 9.89 2.85 -2.00; Ni 8.66 5.00 -2.00; Ni 7.42 7.14 -2.00; Ni 6.18 9.28 -2.00; Ni 0.00 0.00 0.00; Ni -1.24 2.14 0.00; Ni -2.48 4.28 0.00; Ni -3.71 6.43 0.00; Ni -4.95 8.57 0.00; Ni 2.47 0.00 0.00; Ni 1.23 2.14 0.00; Ni 0.00 4.28 0.00; Ni -1.24 6.43 0.00; Ni -2.47 8.57 0.00; Ni 4.94 0.00 0.00; Ni 3.71 2.14 0.00; Ni 2.47 4.28 0.00; Ni 1.23 6.43 0.00; Ni 0.00 8.57 0.00; Ni 7.42 0.00 0.00; Ni 6.18 2.14 0.00; Ni 4.94 4.28 0.00; Ni 3.71 6.43 0.00; Ni 2.47 8.57 0.00; Ni 9.89 0.00 0.00; Ni 8.65 2.14 0.00; Ni 7.42 4.28 0.00; Ni 6.18 6.43 0.00; Ni 4.94 8.57 0.00"}, "layers": [{"copies": 1, "per_nm²": 0.8, "each_further_copy_eV": {"rev-vdW-DF2": 5.16, "r²SCAN+rVV10": 5.89, "optB88-vdW": 5.23, "RPBE": 7.74, "range": "2.58 eV, 43% of their mean size (0.73 eV without RPBE)", "signs": "agree"}, "in_rev-vdW-DF2": {"copies_by_their_bonds": {"C to 1 Ni (×5)": 1}, "bonds_to_the_slab_Å": {"C–Ni": "1.99 to 2.12"}, "mean_bader_charge_e": -0.26, "work_function_eV": 4.5, "moment_of_the_cell_μB": {"clean": 64.57, "with_it": 62.92}, "largest_move_of_a_slab_atom_Å": 0.13, "structure_Å": "C 4.45 -0.36 4.38; C 4.16 -0.52 2.88; C 5.23 0.13 2.03; C 5.37 1.59 1.99; C 6.78 1.94 2.03; C 7.54 0.69 2.04; C 6.60 -0.41 2.00"}}, {"copies": 2, "per_nm²": 1.5, "each_further_copy_eV": {"rev-vdW-DF2": 5.33, "r²SCAN+rVV10": 6.1, "optB88-vdW": 5.35, "RPBE": 8.12, "range": "2.79 eV, 45% of their mean size (0.77 eV without RPBE)", "signs": "agree"}, "mean_of_all_copies_eV": {"rev-vdW-DF2": 5.24, "r²SCAN+rVV10": 6.0, "optB88-vdW": 5.29, "RPBE": 7.93}, "in_rev-vdW-DF2": {"copies_by_their_bonds": {"C to 1 Ni (×5)": 2}, "bonds_to_the_slab_Å": {"C–Ni": "1.98 to 2.12"}, "to_the_nearest_other_copy_Å": "4.16", "mean_bader_charge_e": -0.35, "work_function_eV": 3.95, "moment_of_the_cell_μB": {"clean": 64.57, "with_it": 61.45}, "largest_move_of_a_slab_atom_Å": 0.21, "structure_Å": "C 3.24 6.11 4.39; C 2.97 5.91 2.89; C 4.03 6.58 2.04; C 4.13 8.05 1.98; C 5.52 8.44 2.03; C 6.32 7.21 2.04; C 5.42 6.09 2.03; C -0.17 8.82 3.19; C -1.63 9.14 2.94; C -1.93 10.40 2.15; C -3.33 10.85 2.01; C -3.31 12.32 1.96; C -1.94 12.76 2.02; C -1.09 11.56 2.10"}}, {"copies": 3, "per_nm²": 2.3, "each_further_copy_eV": {"rev-vdW-DF2": 5.42, "r²SCAN+rVV10": 6.2, "optB88-vdW": 5.43, "RPBE": 8.05, "range": "2.63 eV, 42% of their mean size (0.78 eV without RPBE)", "signs": "agree"}, "mean_of_all_copies_eV": {"rev-vdW-DF2": 5.3, "r²SCAN+rVV10": 6.06, "optB88-vdW": 5.34, "RPBE": 7.97}, "in_rev-vdW-DF2": {"copies_by_their_bonds": {"C to 1 Ni (×5)": 3}, "bonds_to_the_slab_Å": {"C–Ni": "1.99 to 2.13"}, "to_the_nearest_other_copy_Å": "4.05 to 4.06", "mean_bader_charge_e": -0.4, "work_function_eV": 3.64, "moment_of_the_cell_μB": {"clean": 64.57, "with_it": 60.16}, "largest_move_of_a_slab_atom_Å": 0.19, "structure_Å": "C 2.23 3.34 4.35; C 2.45 3.22 2.84; C 1.17 2.88 2.11; C 0.61 1.55 2.06; C -0.85 1.66 2.03; C -1.19 3.06 1.99; C 0.06 3.84 2.02; C 5.70 6.17 4.40; C 5.41 5.98 2.91; C 6.49 6.60 2.03; C 6.69 8.06 2.01; C 8.11 8.35 2.03; C 8.83 7.07 2.03; C 7.84 6.02 2.00; C 1.37 11.26 4.40; C 1.36 11.60 2.90; C 1.29 10.36 2.04; C 2.39 9.37 2.03; C 1.84 8.04 2.04; C 0.38 8.15 2.02; C 0.05 9.56 1.98"}}, {"copies": 4, "per_nm²": 3.0, "each_further_copy_eV": {"rev-vdW-DF2": 6.17, "r²SCAN+rVV10": 6.81, "optB88-vdW": 6.22, "RPBE": 9.82, "range": "3.65 eV, 50% of their mean size (0.64 eV without RPBE)", "signs": "agree"}, "mean_of_all_copies_eV": {"rev-vdW-DF2": 5.52, "r²SCAN+rVV10": 6.25, "optB88-vdW": 5.56, "RPBE": 8.43}, "in_rev-vdW-DF2": {"copies_by_their_bonds": {"C to 1 Ni (×5)": 2, "C to 1 Ni (×4); C to 2 Ni": 2}, "bonds_to_the_slab_Å": {"C–Ni": "1.96 to 2.35"}, "to_the_nearest_other_copy_Å": "3.13 to 3.25", "mean_bader_charge_e": -0.45, "work_function_eV": 3.46, "moment_of_the_cell_μB": {"clean": 64.57, "with_it": 58.85}, "largest_move_of_a_slab_atom_Å": 0.17, "structure_Å": "C 3.21 4.93 4.46; C 3.18 5.32 2.97; C 2.91 4.14 2.08; C 1.56 3.61 1.95; C 1.61 2.16 1.97; C 3.03 1.78 2.02; C 3.82 2.98 2.04; C -0.29 10.14 4.36; C -0.10 10.30 2.84; C -0.54 9.06 2.10; C 0.23 7.85 2.06; C -0.68 6.70 2.00; C -2.02 7.23 1.93; C -1.96 8.69 1.99; C 3.88 9.20 4.42; C 3.61 8.91 2.93; C 4.86 9.00 2.10; C 5.67 10.22 2.02; C 7.07 9.82 1.92; C 7.14 8.37 1.94; C 5.77 7.88 1.97; C 7.58 4.33 4.48; C 7.33 4.76 3.02; C 8.15 3.93 2.04; C 7.89 2.49 1.94; C 9.15 1.77 1.95; C 10.24 2.74 1.94; C 9.62 4.07 2.00"}}, {"copies": 5, "per_nm²": 3.8, "each_further_copy_eV": {"rev-vdW-DF2": 8.73, "r²SCAN+rVV10": 9.55, "optB88-vdW": 8.42, "RPBE": 10.83, "range": "2.41 eV, 26% of their mean size (1.13 eV without RPBE)", "signs": "agree"}, "mean_of_all_copies_eV": {"rev-vdW-DF2": 6.16, "r²SCAN+rVV10": 6.91, "optB88-vdW": 6.13, "RPBE": 8.91}, "in_rev-vdW-DF2": {"copies_by_their_bonds": {"C to 1 Ni (×4); C to 2 Ni": 3, "C to 1 Ni": 1, "C to 2 Ni; H to 1 Ni": 1}, "bonds_to_the_slab_Å": {"C–Ni": "1.98 to 2.34", "H–Ni": "1.80"}, "to_the_nearest_other_copy_Å": "3.18 to 3.27", "mean_bader_charge_e": -0.38, "work_function_eV": 3.8, "moment_of_the_cell_μB": {"clean": 64.57, "with_it": 59.56}, "largest_move_of_a_slab_atom_Å": 0.27, "structure_Å": "C 7.62 0.24 6.82; C 8.05 -0.74 5.71; C 8.05 -0.10 4.36; C 7.13 -0.29 3.36; C 7.40 0.65 2.25; C 8.58 1.40 2.72; C 8.97 0.94 3.95; C 3.47 6.66 5.13; C 4.70 7.56 5.03; C 4.71 8.51 3.87; C 3.89 8.53 2.76; C 4.27 9.65 1.88; C 5.34 10.33 2.61; C 5.61 9.64 3.77; C -0.79 3.86 4.42; C -1.16 3.66 2.94; C -0.32 4.55 2.06; C 1.11 4.33 1.90; C 1.78 5.64 1.89; C 0.76 6.66 1.98; C -0.56 6.00 2.00; C -3.50 11.48 4.45; C -3.88 11.79 2.99; C -3.38 10.72 2.05; C -4.03 9.42 1.91; C -3.00 8.39 1.91; C -1.72 9.05 1.89; C -1.93 10.49 1.95; C 5.40 3.58 4.47; C 4.79 3.53 3.06; C 5.59 4.34 2.06; C 7.04 4.09 1.98; C 7.74 5.36 1.90; C 6.73 6.42 1.95; C 5.43 5.78 1.95"}}], "denser_layers": "The search stopped once further copies bound over 3.5 eV more weakly than a lone one on PET-MAD. Beyond 4 in the cell further copies bind over 3.5 eV more weakly than a lone one in rev-vdW-DF2, so those rows are forced packings. A real layer may saturate well before that.", "whether_the_methods_agree_on_further_copies": {"margin_eV": 0.05, "on_each_member's_sign": {"agree": 5, "disagree": 0}, "on_each_pair's_order": {"agree": 9, "disagree": 1}}, "doubts": ["Some of these results are doubtful; see the notes after them."], "notes_on_the_results": {"doubts": ["The layer of 2 changes the cell's moment by -3.1 μB in rev-vdW-DF2, but by -1.0 in r²SCAN+rVV10, so their magnetic states may differ.", "The layer of 3 changes the cell's moment by -4.4 μB in rev-vdW-DF2, but by -2.2 in r²SCAN+rVV10, so their magnetic states may differ.", "The layer of 4 changes the cell's moment by -5.7 μB in rev-vdW-DF2, but by -3.5 in r²SCAN+rVV10, so their magnetic states may differ.", "The layer of 5 changes the cell's moment by -5.0 μB in rev-vdW-DF2, but by -2.8 in r²SCAN+rVV10, so their magnetic states may differ."]}, "run_times": ["a search for a fragment's layers with the learned potential PET-MAD (196 atoms): 2,997 s on 16 vCPUs (AMD EPYC).", "anneals by molecular dynamics, and relaxations with a learned potential, and not DFT, 5 runs (116 to 180 atoms): 97 to 180 s each on one shared H100.", "relaxations with a learned potential, and not DFT, 5 runs (116 to 180 atoms): 2 to 4 s each on one shared H100.", "rev-vdW-DF2 relaxation of a slab in our DFT code, 23 runs (100 to 180 atoms): 336 to 4,659 s each on 16 vCPUs (AMD EPYC, Intel Xeon).", "rev-vdW-DF2 single point on a slab in our DFT code, with a search for lower electronic states, 7 runs (100 to 180 atoms): 231 to 663 s each on 16 vCPUs (AMD EPYC, Intel Xeon).", "r²SCAN+rVV10 single point on a slab in our DFT code, with a search for lower electronic states, 6 runs (100 to 180 atoms): 732 to 1,534 s each on 16 vCPUs (AMD EPYC, Intel Xeon).", "optB88-vdW single point on a slab in our DFT code, with a search for lower electronic states, 6 runs (100 to 180 atoms): 282 to 817 s each on 16 vCPUs (AMD EPYC, Intel Xeon).", "RPBE single point on a slab in our DFT code, with a search for lower electronic states, 6 runs (100 to 180 atoms): 279 to 784 s each on 16 vCPUs (AMD EPYC, Intel Xeon)."]}